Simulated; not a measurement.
{"formula": "CsLaTe4", "space_group": "P4/nbm", "property": "orbital make-up of the electronic states", "method": {"name": "r²SCAN+rVV10, with Löwdin's projections of the states", "program": "our DFT code", "known_error": "In our tests on 61 crystals, our DFT code and VASP agreed within 0.05 eV on a centre and 1 point on a share nine times in ten, but another choice of orbitals often changes a share by 10 to 60% of itself, and typically moves a centre by 0.1 eV, or by 0.3 for an early metal's d and 0.7 for a metal's p."}, "notes": ["Our DFT code projects the states on free atoms' orbitals, made orthogonal by Löwdin's method, and our own script averages over energy, so counts and shares are approximate.", "A shell's centre is the mean energy of the middle 80% of its filled states, over all its element's atoms, and its marks are the means around their 10% and 90% points. Its count includes its share of the bonds, so a formally empty shell has one too.", "Energies are from the valence-band top, and states are counted down to −12 eV, or −17 for Cs 5p, La 5d, Te 5s and Te 5p. A shell may have gaps between its marks, so its centre is a mean and needn't be a level. Weight in a distant band can pull a mark far out, and the centre too.", "The shares of the highest filled and the lowest empty state are means over any states that are degenerate with them. Those within 0.3 eV can differ, since a flatter band nearby can outweigh that state.", "The rest of the states lies in shells that aren't named, such as most elements' outer s, or in no orbital, as between the atoms. Most metals' empty p shells aren't projected on, so their neighbours' counts and shares take in part of that weight.", "The empty d shell of Cs isn't projected on, so the other atoms' shares take in part of that weight.", "The d shell of La is wide enough to take in part of the neighbours' states, so its weight in the filled states can be too high.", "The f shell of La is empty in the free atom, so its count is mixed in from other states, and its weight in the filled states depends much on the projection.", "r²SCAN puts the empty f levels of La too low, so their share of the lowest empty states can be too high.", "These states are calculated without spin–orbit coupling, which would split Cs 5p and Te 5p.", "The remaining notes are on the crystal's structure and ground state.", "Without spin–orbit coupling, a narrow gap in r²SCAN+rVV10 of a compound of Sb, Te, Hg or Tl can be too wide as well as too narrow."], "values": {"filled_shells": {"Cs 5p": {"electrons_per_atom": 6.0, "centre_eV": -9.01, "lower_mark_eV": -9.2, "upper_mark_eV": -8.9}, "La 5d": {"electrons_per_atom": 1.9, "centre_eV": null, "lower_mark_eV": null, "upper_mark_eV": -1.1}, "La 4f": {"electrons_per_atom": 0.2, "centre_eV": -1.59, "lower_mark_eV": -4.1, "upper_mark_eV": -0.5}, "Te 5s": {"electrons_per_atom": 1.8, "centre_eV": -11.03, "lower_mark_eV": -12.3, "upper_mark_eV": -8.8}, "Te 5p": {"electrons_per_atom": 4.4, "centre_eV": -2.52, "lower_mark_eV": -4.7, "upper_mark_eV": -1.0}}, "shares_within_0.3_eV_of_the_valence_band_top_percent": {"Te 5p": 80, "La 5d": 9, "La 4f": 9, "the rest": 1}, "shares_within_0.3_eV_of_the_conduction_band_bottom_percent": {"Te 5p": 62, "La 5d": 19, "Te 5s": 6, "La 4f": 6, "the rest": 7}, "shares_of_the_highest_filled_state_percent": {"Te 5p": 79, "La 4f": 11, "La 5d": 9, "the rest": 1}, "shares_of_the_lowest_empty_state_percent": {"Te 5p": 57, "La 5d": 23, "Te 5s": 9, "La 4f": 3, "the rest": 6}}, "structure": {"origin_choice": 2, "cell": {"a": 7.017, "c": 9.541}, "sites": [["Cs", "2a", 0.25, 0.25, 0], ["La", "2b", 0.25, 0.25, 0.5], ["Te", "8m", 0.1093, 0.8907, 0.2969]], "relaxed_in": "r²SCAN+rVV10", "starting_structure": "a calculated one from the Alexandria database"}, "ground_state": {"method": "r²SCAN+rVV10", "program": "our DFT code", "energy_above_hull_meV_per_atom": 0, "magnetic_order": "none"}, "notes_on_the_results": {"notes": ["Part of La 5d lies far down, among the s bands, which pull its lower mark down to −9.5 eV, and can pull its centre too, which comes out at −2.94 eV, so neither is given as a value.", "The highest energy at which Cs 5p holds most of the states is −8.86 eV, and the next band begins 4.10 eV above that."]}, "run_times": {"this_property": ["Our DFT code, r²SCAN+rVV10 single point with density of states (12 atoms, 48 k-points, 384-point k-mesh for the density of states): 39 s on 16 vCPUs (Intel Xeon)."]}}